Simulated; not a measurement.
{"formula": "FeOTe", "space_group": "Pmma", "property": "electric field gradients and quadrupole couplings", "method": {"name": "r²SCAN+rVV10", "program": "dft", "known_error": "In our tests on 74 crystals, none a known magnet or with a U, 83 quadrupole couplings lay typically 10% from the measured ones, but small ones can be far off, and in four salts with nearly degenerate d orbitals Fe's Mössbauer splittings were mostly 1.6 to 3 times too large."}, "notes": ["The gradients are for atoms at rest. Vzz is the tensor's principal value of largest size. A coupling is the size of eQVzz/h, for the isotope's tabulated quadrupole moment Q (Stone, IAEA, INDC(NDS)-0833, 2021).", "Spin–orbit coupling is left out, which can move the gradients at and beside Te. In our tests it moved some heavy elements' by next to nothing, and Bi's in Bi₂Se₃ by over half.", "The gradients are those of the magnetic state, whose order, uneven filling of the orbitals or slight distortion can give a site a gradient or an asymmetry that the structure's symmetry forbids. Where it makes a site's atoms differ, the largest is given. An NQR line leaves out the hyperfine field of that order, which would split it.", "The remaining notes are on the crystal's structure and ground state.", "Without a U, r²SCAN+rVV10 can turn an insulating oxide or halide with moments into a metal.", "r²SCAN+rVV10 can give a metal moments that are too large, or that the real one lacks, and can choose the wrong order."], "caution": "Some of these results are doubtful; see the notes after them.", "structure": {"cell": {"a": 4.43, "b": 5.801, "c": 3.903}, "sites": [["Fe", "2e", 0.25, 0, 0.2468], ["O", "2e", 0.25, 0, 0.7473], ["Te", "2f", 0.25, 0.5, 0.2502]], "relaxed_in": "r²SCAN+rVV10", "starting_structure": "a calculated one from the Alexandria database"}, "values": {"sites": {"Fe": {"Vzz_1e21_V_per_m2": 1.56, "asymmetry": 0.57}, "O": {"Vzz_1e21_V_per_m2": -4.79, "asymmetry": 0.02, "Vzz_axis": "along b", "isotope": "17O", "quadrupole_coupling_size_MHz": 2.97, "highest_NQR_line_MHz": 0.889}, "Te": {"Vzz_1e21_V_per_m2": -49.3, "asymmetry": 0.36}}}, "ground_state": {"method": "r²SCAN+rVV10", "program": "dft", "energy_above_hull_meV_per_atom": 216, "magnetic_order": "antiferromagnetic"}, "notes_on_the_results": {"notes": ["By Löwdin's projections, O's p orbital along the axis of Vzz holds 1.80 electrons, and the two across it 1.70 each on average. These counts move charge from anions to cations, so they compare only between sites with like neighbours, and to about 0.03 electron. In our tests an imbalance of under 0.2 electron followed the gradient poorly.", "At Fe and Te, a coarser mesh of k-points may change the gradient by up to a quarter, or by 0.04 × 10²¹ V/m² where it is small.", "The remaining notes are on the crystal's structure and ground state.", "The crystal's structure is within 0.1 Å of space group Cmmm.", "The crystal's relaxation began in space group P4/mmm with 3 atoms in the primitive cell, and didn't keep that symmetry.", "Another structure of this formula, one from Alexandria in space group Pm, lies 72 meV per atom below the crystal.", "Against the structure on which the magnetic orders were first compared, the lowest one's relaxation strains the crystal by up to 6.8%."]}, "run_times": {"this_property": ["r²SCAN+rVV10 single point with electric field gradients, 2 runs (12 atoms, spin-polarised): 33 s (539 k-points) and 42 s (896 k-points) on 16 vCPUs (AMD EPYC).", "r²SCAN+rVV10 single point (12 atoms, 1,024 k-points, spin-polarised): 71 s on 16 vCPUs (AMD EPYC).", "Together these used 39 vCPU-minutes."]}}